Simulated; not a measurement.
{"formula": "LiNbO3", "space_group": "R3c", "property": "a dopant's or impurity's charge states, levels and formation energy", "of": {"defect": "Bi on Nb's site"}, "series": ["Guests on Nb's site in LiNbO3 (R3c)", "Bi on Nb's site in different crystals"], "results": {"r²SCAN": {"method": {"name": "r²SCAN supercell at one k-point, searched from several starting structures in PBEsol, corrected for its size, and set against HSE06's band edges, with the energies of the states that are stable or nearly so from a larger supercell of 190 atoms", "program": "VASP 6.6.1 for the supercells and the alignment of the band edges, and our DFT code for the host's permittivities, gap in HSE06 and competing phases, with our own scripts for the search, the relaxations and the size correction", "known_error": "As it's run here, against 16 measured levels of s and p elements on a site (12 in Si or Ge), this method was 0.09 eV off on average, or 7% of the gap (34% at worst), where guessing mid-gap is 31% off. That passed our mark. It gave no value for 2 more. The tests of the method as it's run here weren't blind: the calculation, and our rules for which values count, were refined after results on those cases had been seen, though nothing was fitted to them. Formation energies were checked only for 8 interstitial 3d metals in Si, and were 0.43 eV (16%) from measured ones on average, and mostly too low.", "formation_energies": "They are VASP's, all raised by 0.50 eV, which is our DFT code's difference from it on single points at a charge of 0, each with its own elements. That is because VASP's PAW files here are lighter. At a charge of +4 the shifted energy still lies about 0.26 eV above our DFT code's. The codes' difference can change with the guest's valence and bonds, so at another charge most of that shift may not apply."}, "values": {"host_band_gap_in_HSE06_eV": 5.03, "stable_charges": [0, -2], "further_charges_may_be_stable": true, "transition_levels": [{"charges": "0/-2", "above_valence_band_eV": 2.83, "below_conduction_band_eV": 2.21}], "formation_energy_with_fermi_level_at_valence_band_top_eV": {"0": 1.56, "-1": 4.53, "-2": 7.21}, "formation_energy_with_fermi_level_in_mid_gap_eV": 1.56, "growth_for_these_energies": {"favours_the_defect": "most", "chemical_potentials_from_elements_at_0_K_eV": {"Bi": -1.72, "Nb": -7.72}, "in_equilibrium_with": ["O₂ gas at 1000 K and 1 bar", "solid LiBi₄Nb₃O₁₄ from the Materials Project", "solid Li₃NbO₄ from the Materials Project"]}, "capture_of_a_carrier": {"charge_before": -2, "captures": "hole", "zero_phonon_line_eV": 2.68, "relaxation_energy_eV": 0.75, "mean_phonon_energy_meV": 79, "huang_rhys_factor": 9.5, "classical_barrier_to_nonradiative_capture_eV": 1.24, "emission_peak_if_radiative_eV": 1.93, "emission_width_at_300_K_eV": 0.6}}, "bader_charges": {"method": "Bader's partition of r²SCAN's density in our DFT code, on VASP's structures and spins, in units of e. They are usually much smaller than formal charges.", "by_the_cell's_charge": {"+4": {"guest": 2.56, "atom_that_it_replaces": 2.87, "nearest_neighbours": [{"element": "O", "count": 5, "mean_charge": -1.19, "in_the_perfect_crystal": -1.26}]}, "0": {"guest": 2.66, "atom_that_it_replaces": 2.87, "nearest_neighbours": [{"element": "O", "count": 6, "mean_charge": -1.23, "in_the_perfect_crystal": -1.26}]}, "−2": {"guest": 2.05, "atom_that_it_replaces": 2.87, "nearest_neighbours": [{"element": "O", "count": 6, "mean_charge": -1.26, "in_the_perfect_crystal": -1.26}]}}}, "second_code": {"method": "Our DFT code repeated the stable states in r²SCAN as single points on VASP's structures and spins, with its own PAW files and its own energies of the elements. It then searched each for a lower electronic state, with the spin free and the atoms held. The structures, the band edges, any change in a larger supercell and any hydrogen-like estimate are taken from the first calculation, so those aren't checked.", "levels_above_valence_band": {"(0/−2)": {"VASP_eV": 2.83, "dft_eV": 2.87, "difference_as_percent_of_the_gap": 0.9}}, "formation_energy_from_the_elements_in_mid_gap": {"dft_eV": 7.56, "difference_as_percent": 7.0}, "search_by_charge": {"+4": "It found no state more than 0.05 eV lower.", "0": "It found no state more than 0.05 eV lower.", "−2": "It found no state more than 0.05 eV lower."}}, "g0w0": {"method": "Our DFT code ran G₀W₀ from r²SCAN, without spin–orbit coupling, on the host's own cell, with a k-mesh of 3×3×3, and on the defect's closed shells, with the supercell's 80 sites and one k-point. A closed shell's quasiparticle gives the level with the atoms held, and our own code corrects that for the cell's size, taking its charge as a point. VASP's energy of the relaxation that follows is added where an electron leaves, and subtracted where one arrives. A level that takes several electrons at once is the mean of its steps. These levels weren't converged in the cell's size or checked against measurements, and a d or f level can depend strongly on the functional from which G₀W₀ starts.", "host's_gap_eV": 5.3, "levels": {"(0/−2)": {"r²SCAN's_level_as_percent_of_HSE06's_gap": 56, "G₀W₀'s_level_above_its_valence_band_eV": 2.84, "as_percent_of_its_gap": 54, "steps": [{"from_charge": 0, "to_charge": -1, "G₀W₀'s_level_with_the_atoms_held_eV": 4.06, "r²SCAN's_relaxation_energy_eV": 0.98, "change_in_a_larger_supercell_eV": -0.01}, {"from_charge": -2, "to_charge": -1, "G₀W₀'s_level_with_the_atoms_held_eV": 1.86, "r²SCAN's_relaxation_energy_eV": 0.75}]}}}}, "HSE06": {"method": {"name": "HSE06 supercell at one k-point, with the atoms relaxed from where r²SCAN left them after a search in PBEsol, and corrected for its size, with r²SCAN's changes of energy in a larger supercell of 190 atoms", "program": "Our DFT code, after the semilocal runs in VASP 6.6.1, with our own scripts for the search, the relaxations and the size correction", "known_error": "As it's run here, against 18 measured levels of s and p elements on a site (13 in Si or Ge), this method was 0.08 eV off on average, or 9% of the gap (36% at worst), and mostly too high, where guessing mid-gap is 32% off. That passed our mark. The tests of the method as it's run here weren't blind: the calculation, and our rules for which values count, were refined after results on those cases had been seen, though nothing was fitted to them."}, "values": {"host_band_gap_eV": 5.13, "stable_charges": [4, 0, -2], "transition_levels": [{"charges": "+4/0", "above_valence_band_eV": 1.17, "below_conduction_band_eV": 3.96}, {"charges": "0/-2", "above_valence_band_eV": 2.87, "below_conduction_band_eV": 2.26}], "further_charges_may_be_stable": true}}, "DD-RSH-CAM": {"method": {"name": "DD-RSH-CAM supercell at one k-point, with the atoms relaxed from where r²SCAN left them after a search in PBEsol, and corrected for its size, with r²SCAN's changes of energy in a larger supercell of 190 atoms", "program": "Our DFT code, after the semilocal runs in VASP 6.6.1, with our own scripts for the search, the relaxations and the size correction", "known_error": "As it's run here, against 16 measured levels of s and p elements on a site (13 in Si or Ge), this method was 0.10 eV off on average, or 10% of the gap (42% at worst), and mostly too high, where guessing mid-gap is 31% off. That passed our mark. It gave no value for 2 more. The tests of the method as it's run here weren't blind: the calculation, and our rules for which values count, were refined after results on those cases had been seen, though nothing was fitted to them."}, "values": {"host_band_gap_eV": 6.19, "stable_charges": [4, 0, -2], "transition_levels": [{"charges": "+4/0", "above_valence_band_eV": 1.91, "below_conduction_band_eV": 4.28}, {"charges": "0/-2", "above_valence_band_eV": 3.65, "below_conduction_band_eV": 2.54}], "further_charges_may_be_stable": true}}}, "formation_energy_from_the_elements_in_mid_gap": {"about": "The guest comes from its element at 0 K, and any atom that it replaces returns to its own, so no compound limits their chemical potentials. The Fermi level is in the middle of HSE06's gap, and each method has its own lowest charge there. The elements have r²SCAN's structures and magnetic orders in each method, but for weak moments and moves worth under 0.05 eV, and any change that r²SCAN found in a larger supercell is added in each. Unless it's noted otherwise, the r²SCAN and rev-vdW-DF2 values are VASP's, shifted by our DFT code's difference from it on single points in r²SCAN. The HSE06 value comes from the same code and supercells as its levels, with no dispersion forces. The rev-vdW-DF2 value comes from single points in VASP on r²SCAN's structures and spins, at each charge within 0.5 eV of the lowest in r²SCAN. HSE06's and rev-vdW-DF2's formation energies haven't been checked against measurements. HSE06's value rests on elemental Nb, and a hybrid is poorly suited to a metal with partly filled d bands. The shift of VASP's values is 0.50 eV upwards.", "r²SCAN": {"program": "VASP, shifted towards our DFT code", "charge": 0, "energy_eV": 7.56}, "HSE06": {"program": "our DFT code", "charge": 0, "energy_eV": 7.73, "by_charge_with_fermi_level_at_valence_band_top_eV": {"+4": 3.05, "0": 7.73, "−2": 13.47}}, "rev-vdW-DF2": {"program": "VASP, shifted towards our DFT code", "charge": 0, "energy_eV": 7.31}, "agreement": {"on_the_sign": "they agree", "spread_eV": 0.42, "spread_as_percent_of_the_mean_size": 6}}, "explaining_quantities": {"about": "These are for the first supercell, and the charges that came out stable, except those whose energy is only an estimate. Each functional relaxes from the last one's structure, and stops once it's predicted to gain under 8 meV more (16 in r²SCAN, after its first step), so distances may be a few hundredths of an Å off its own minimum, or still the last one's. One k-point can split bonds that should be equal, by as much as 6% for a soft centre in a narrow gap, and so a splitting of that size doesn't show a real distortion. A guest's move off its site may be false too. Orbitals are Kohn–Sham ones at the supercell's one k-point, which misses the band edges, and count from that functional's own valence-band top with no correction for the cell's charge, so they aren't transition levels. The nearest atoms needn't all be bonded.", "host_band_edges_on_r²SCAN's_structure_with_the_mean_potentials_aligned": {"r²SCAN": {"valence_band_top_eV": 0.0, "conduction_band_bottom_eV": 3.94}, "HSE06": {"valence_band_top_eV": -0.71, "conduction_band_bottom_eV": 4.32}}, "host_static_permittivity_in_r²SCAN_principal_values": [24.3, 39.6, 39.6], "r²SCAN": {"moments_and_shares": "within VASP's atomic spheres", "nearest_atoms_of_the_replaced_atom_Å": {"O": [1.9, 1.9, 1.9, 2.13, 2.13, 2.14]}, "by_charge": {"+4": {"is_settled": false, "nearest_atoms_Å": {"O": [2.01, 2.03, 2.03, 2.12, 2.13], "Li": [3.05]}, "guest_off_its_site_Å": 0.16, "largest_move_of_a_host_atom_Å": 1.52, "the_cell's_moment_μB": 0, "highest_filled_orbital": {"eV": 0.08, "percent_on_the_guest": 0}, "lowest_empty_orbital": {"eV": 2.27, "percent_on_the_guest": 24}}, "0": {"nearest_atoms_Å": {"O": [2.05, 2.05, 2.05, 2.14, 2.14, 2.14]}, "guest_off_its_site_Å": 0.06, "largest_move_of_a_host_atom_Å": 0.15, "the_cell's_moment_μB": 0, "highest_filled_orbital": {"eV": -0.02, "percent_on_the_guest": 1}, "lowest_empty_orbital": {"eV": 2.76, "percent_on_the_guest": 22}}, "-2": {"nearest_atoms_Å": {"O": [2.2, 2.21, 2.21, 2.33, 2.34, 2.34]}, "guest_off_its_site_Å": 0.05, "largest_move_of_a_host_atom_Å": 0.35, "the_cell's_moment_μB": 0, "highest_filled_orbital": {"eV": 1.53, "percent_on_the_guest": 19}, "lowest_empty_orbital": {"eV": 3.86, "percent_on_the_guest": 0}}}}, "HSE06": {"moments_and_shares": "Hirshfeld's and Voronoi's, in our DFT code", "nearest_atoms_of_the_replaced_atom_Å": {"O": [1.86, 1.87, 1.87, 2.13, 2.13, 2.14]}, "by_charge": {"+4": {"nearest_atoms_Å": {"O": [2.0, 2.01, 2.1, 2.11], "Li": [3.06]}, "guest_off_its_site_Å": 0.17, "largest_move_of_a_host_atom_Å": 1.55, "the_cell's_moment_μB": 0, "highest_filled_orbital": {"eV": 0.18, "percent_on_the_guest": 0}, "lowest_empty_orbital": {"eV": 3.57, "percent_on_the_guest": 24}}, "0": {"nearest_atoms_Å": {"O": [2.03, 2.03, 2.04, 2.13, 2.14, 2.14]}, "guest_off_its_site_Å": 0.07, "largest_move_of_a_host_atom_Å": 0.15, "the_cell's_moment_μB": 0, "highest_filled_orbital": {"eV": -0.04, "percent_on_the_guest": 0}, "lowest_empty_orbital": {"eV": 3.98, "percent_on_the_guest": 21}}, "-2": {"nearest_atoms_Å": {"O": [2.2, 2.2, 2.2, 2.35, 2.35, 2.35]}, "guest_off_its_site_Å": 0.03, "largest_move_of_a_host_atom_Å": 0.37, "the_cell's_moment_μB": 0, "highest_filled_orbital": {"eV": 1.77, "percent_on_the_guest": 19}, "lowest_empty_orbital": {"eV": 5.17, "percent_on_the_guest": 0}}}}, "DD-RSH-CAM": {"moments_and_shares": "Hirshfeld's and Voronoi's, in our DFT code", "nearest_atoms_of_the_replaced_atom_Å": {"O": [1.85, 1.86, 1.86, 2.13, 2.13, 2.13]}, "by_charge": {"+4": {"nearest_atoms_Å": {"O": [1.97, 2.08, 2.09], "Li": [3.07]}, "guest_off_its_site_Å": 0.19, "largest_move_of_a_host_atom_Å": 1.56, "the_cell's_moment_μB": 0, "highest_filled_orbital": {"eV": 0.19, "percent_on_the_guest": 0}, "lowest_empty_orbital": {"eV": 4.74, "percent_on_the_guest": 24}}, "0": {"nearest_atoms_Å": {"O": [2.01, 2.02, 2.02, 2.11, 2.11, 2.11]}, "guest_off_its_site_Å": 0.09, "largest_move_of_a_host_atom_Å": 0.14, "the_cell's_moment_μB": 0, "highest_filled_orbital": {"eV": -0.05, "percent_on_the_guest": 1}, "lowest_empty_orbital": {"eV": 5.22, "percent_on_the_guest": 21}}, "-2": {"nearest_atoms_Å": {"O": [2.19, 2.19, 2.2, 2.34, 2.34, 2.34]}, "guest_off_its_site_Å": 0.01, "largest_move_of_a_host_atom_Å": 0.36, "the_cell's_moment_μB": 0, "highest_filled_orbital": {"eV": 2.16, "percent_on_the_guest": 21}, "lowest_empty_orbital": {"eV": 6.26, "percent_on_the_guest": 0}}}}}, "structure": {"host": {"relaxed_in": "r²SCAN", "relaxed_by": "our DFT code", "cell": {"a": 5.138, "c": 13.884}, "sites": [["Li", "6a", 0, 0, 0], ["Nb", "6a", 0, 0, 0.2181], ["O", "18b", 0.0448, 0.3435, 0.2812]], "starting_structure": "a measured one from the Crystallography Open Database"}, "defect_in_r²SCAN": {"supercell_vectors_Å": [[-5.138, -8.899, 0.0], [-10.275, 0.0, 0.0], [-5.138, -2.966, -9.256]], "the_16_nearest_atoms_from_the_guest_by_charge_Å": {"+4, not settled": [["O", -0.98, -1.51, 0.89], ["O", -0.69, 1.77, 0.73], ["O", 1.88, 0.01, 0.77], ["O", -1.46, 0.25, -1.52], ["O", 0.77, -1.23, -1.55], ["Li", 2.61, -1.38, -0.79], ["Li", -2.57, -1.45, -0.89], ["Li", 0.08, -0.08, -3.17], ["Li", 0.11, -3.02, 1.29], ["Li", -0.03, 3.28, -0.69], ["Li", -2.53, 1.69, 1.53], ["O", -3.35, -0.04, 0.78], ["Li", 2.64, 1.65, 1.51], ["O", 1.96, -2.74, 0.82], ["O", 0.93, -1.43, 3.11], ["Nb", -2.58, -1.26, 2.13]], "0": [["O", -1.04, -1.5, 0.94], ["O", -0.78, 1.65, 0.94], ["O", 1.82, -0.14, 0.94], ["O", 0.74, -1.43, -1.41], ["O", -1.61, 0.08, -1.4], ["O", 0.87, 1.37, -1.4], ["Li", 0.0, 0.01, -2.99], ["Li", -2.57, -1.52, -0.63], ["Li", -0.02, 2.99, -0.61], ["Li", 2.61, -1.5, -0.61], ["Li", -0.01, -2.99, 1.69], ["Li", 2.58, 1.5, 1.69], ["Li", -2.59, 1.5, 1.69], ["O", 1.87, -2.89, 0.94], ["O", 1.58, 3.08, 0.95], ["O", -3.45, -0.16, 0.95]], "-2": [["O", -1.16, -1.66, 0.86], ["O", 2.02, -0.16, 0.86], ["O", -0.85, 1.85, 0.86], ["O", 0.79, -1.49, -1.6], ["O", -1.69, 0.08, -1.61], ["O", 0.9, 1.45, -1.6], ["Li", -0.01, 0.01, -3.02], ["Li", -2.55, -1.51, -0.74], ["Li", 2.59, -1.45, -0.74], ["Li", -0.04, 2.97, -0.73], ["Li", -0.01, -3.01, 1.59], ["Li", -2.6, 1.53, 1.58], ["Li", 2.61, 1.52, 1.58], ["O", 1.85, -2.89, 0.82], ["O", -3.44, -0.15, 0.82], ["O", 1.59, 3.07, 0.83]]}}}, "notes": {"on all the methods": ["Charges from +4 to −2 were calculated, in a supercell of 80 atoms whose images lie 10.3 Å apart. There, at one mean-value k-point, away from Γ, VASP relaxed 81 defect structures with PBEsol, and then, with r²SCAN, the best at each charge that the defect held. A relaxation stops, often at its first step in the second functional, once it is predicted to gain under 4 meV more in the first or 8 meV in the second (16 after its first step), and that gain is counted. One that runs out of steps may have up to 50 meV left. The size correction (after Kumagai and Oba) uses a static permittivity of 24 to 40 by axis. Of the structures in PBEsol, 36 began from random distortions, at charges of +4, +2, 0, −1 and −2, and 22 of these came to no usable end. Where PBEsol left other forms near the best there, the lowest few were relaxed in r²SCAN too. Last, two in PBEsol began from the best structure of a nearby charge. That stage, with its finds carried to nearby charges, lowered the first supercell's own state by 0.34 eV at +4.", "Spin–orbit coupling is left out, and could move a level in the 6p shell of Bi by half an eV or more, though hardly one in its 6s shell.", "An electron that might trap itself beside it wasn't sought.", "This Bi has no valence electron left to give once the defect's charge is 0, so at +4 the further holes are on the host's atoms.", "Only the nearest neighbours are listed, so longer bonds may be left out.", "Every value leaves out spin–orbit coupling, which in r²SCAN narrows the host's gap by 0.04 eV (1%).", "The host was relaxed with its symmetry kept. On a coarser k-mesh that both codes took, VASP's gap with the supercell's PAW files differs from our DFT code's in HSE06 by −0.108 eV (−2.2%), and in DD-RSH-CAM by −0.125 eV (−2.1%). The conduction-band bottom is set by our DFT code's gap, so depths below it from VASP's cells would change by as much against VASP's own.", "DD-RSH-CAM's share of exact exchange comes from the electronic permittivity in r²SCAN, and wasn't made self-consistent. Fitted to the screening in the random-phase approximation on r²SCAN's bands, its inverse range is 1.40 Å⁻¹.", "The search can still miss a lower structure. In 91 settled defects of a random sample, twelve further random starting structures at each charge that they held lowered the least energy at some Fermi level by over 0.1 eV in 11, in r²SCAN's first supercell. The median of those falls was 0.4 eV (17% of the gap), and the largest 1.9 eV. Counting unstable charges too, 27 of 424 states fell by over 0.1 eV. This record's values include no such further random structures.", "At a charge of +4, the stage with random starts replaced the search's earlier state, for a gain of under 0.5 eV. That earlier state didn't go on to any larger supercell or hybrid, where it could be the lower. ", "To scale any error here, 0.1 eV is 2% of this crystal's gap in HSE06. The tests and other runs of ours that the methods' notes cite mostly used earlier builds of the programs."], "on r²SCAN": ["Aligned by the mean electrostatic potential, HSE06's valence-band top lies 0.71 eV below r²SCAN's, and its conduction-band bottom 0.38 eV above r²SCAN's, whose gap is 3.94 eV with the supercell's settings. Unless it is said below, a deep level stays put while those edges move, so its depth changes by that edge's shift.", "With r²SCAN, VASP also relaxed the states that are stable or nearly so in a larger supercell, of 190 atoms whose images lie 13.7 Å apart, and corrected them likewise. That changed their energies by −0.10 eV at +4, +0.02 eV at +3, +0.03 eV at +2, −0.06 eV at +1, +0.02 eV at +1 with the hole trapped, −0.01 eV at 0, −0.03 eV at −1 and −0.03 eV at −2. The results include those changes, while the structures and the relaxation that follows a capture are the first cell's. Any other charge takes the change of the nearest one that was repeated without a trapped carrier. Counting from the valence-band top, the first cell alone gave (+4/0) at 0.96 eV; (0/−2) at 2.83 eV. Not all of that is settled.", "The level (0/−2) takes more than one electron at once (negative U), and there the charge −1 lies 0.14 eV higher.", "At a charge of 0, it has 6 O at 2.05 to 2.14 Å, where Nb had 6 O at 1.88 to 2.14 Å. At a charge of −2, it has 6 O at 2.20 to 2.34 Å, where Nb had 6 O at 1.88 to 2.14 Å. At a charge of +4, it has 5 O at 2.01 to 2.13 Å, where Nb had 6 O at 1.88 to 2.14 Å (of which 1 O is now 3.64 Å away), and one O atom has moved 1.5 Å away from the defect's site, and two O have formed a bond of 1.47 Å.", "At a charge of +2 it or the atoms near it can rearrange, but the best such structure that was found misses being stable by 0.75 eV where it comes nearest: it has 6 O at 2.01 to 2.22 Å, where Nb had 6 O at 1.88 to 2.14 Å, and 2 O atoms have moved 0.6 to 0.7 Å off their sites, and two O have formed a bond of 1.57 Å.", "At a charge of −2 the defect can capture a hole from the valence-band top, which frees 2.68 eV. The atoms then move, by 1.2 amu^½ Å in mass-weighted distance, and give 0.75 eV to phonons, so the emission peaks at 1.93 eV. Of that relaxation, 0.28 eV is the correction for the cell's size, mostly for the ions' polarisation beyond it. The motion and its forces are only those within the cell. By the forces that set off that motion, the phonons' mean energy is 79 meV, and so the Huang–Rhys factor is 9.5. That makes the band 0.57 eV wide at half its height in the cold, and 0.60 eV at 300 K. The two states' parabolas cross 1.2 eV up, which is the classical barrier to capture without light. Any error in HSE06's gap passes into these energies. This capture is at the level (−1/−2), 2.68 eV above the valence-band top and 2.35 eV below the conduction-band bottom. That isn't among the levels above, since the state at a charge of −1 misses being stable by 0.14 eV where it comes nearest. In that state, with one unpaired electron and 58% of the atoms' spin on one Bi and three O, it has 6 O at 2.13 to 2.25 Å, where Nb had 6 O at 1.88 to 2.14 Å. Stiff modes rule the phonons' mean energy, so the Huang–Rhys factor is a lower bound. The hole is taken from its band's edge, though by this method it first traps itself in this crystal, by 0.74 eV, which would lower the zero-phonon line by as much. In our tests of an earlier version of this method in GaN, emission peaks were 0.15 to 0.9 eV too low, or 4 to 26% of its gap.", "At a charge of +4, some of the holes are in a bond between the host's own O atoms. In r²SCAN the lowest such bond that we found in the perfect crystal, calculated likewise, has its own level (+2/0) 0.97 eV above the valence-band top. The defect's state in r²SCAN lies only 0.06 eV lower than it would with such holes in such bonds far away, so they are taken as the host's, and that method counts no charge from +4 up. Whether a charge more positive than 0 is stable isn't known, since that turns on an energy that this method can't give.", "These numbers aren't settled, and are only for information. With the Fermi level at the valence-band top, the formation energy came out at −2.36 eV at a charge of +4, −0.52 eV at +3, 0.35 eV at +2 and 0.79 eV at +1. Counted from the valence-band top, the runs put the level (+4/0) at 0.98 eV.", "O₂ is taken as no richer than at 1000 K and 1 bar, and all else is at 0 K. With the Fermi level less than 1.42 eV below the conduction-band bottom its energy is below zero, so it would form until it had pushed the Fermi level back.", "In such a compound of Nb, HSE06's gap may be too wide as well as too narrow, and the levels' depths err with it. The edges' error also passes into the formation energies of charged states, and of those with a shallow or localised carrier.", "The chemical potentials rest on energies at 0 K in r²SCAN, by our DFT code, of the elements, the host and any competing phases, each relaxed within its symmetry and searched for lower magnetic states in small cells. Those phases were picked from lists of known and predicted crystals by earlier calculations and learned potentials' estimates, so one may have been missed. Unmeasured cells that seem to be only the host with a little of the guest weren't counted.", "Between the charges +4 and 0 this Bi's Bader charge changes by only 0.10 e, so the carriers that make that difference probably lie mostly on the host's atoms."], "on HSE06": ["Our DFT code then relaxed the perfect cell and eight of the defect's structures in HSE06, on the same lattice. The perfect cell's atoms moved by up to 0.06 Å, which gained 0.96 eV, and the defect's structures were given the same moves beforehand. The valence-band top and the gap of 5.13 eV are HSE06's by our DFT code for the crystal's own cell, whose atoms were relaxed likewise, but on a k-mesh and with its symmetry kept. That widened the gap by 0.10 eV.", "At each structure's end our DFT code searched for a lower electronic state, with the net spin free. The atoms were held in that search, so it can miss a state that is lower only once they have moved. For the states that count it found none more than 0.03 eV lower.", "With r²SCAN, VASP also relaxed the states that are stable or nearly so in a larger supercell, of 190 atoms whose images lie 13.7 Å apart, and corrected them likewise. That changed their energies by −0.10 eV at +4, +0.02 eV at +3, +0.03 eV at +2, +0.02 eV at +1, −0.01 eV at 0, −0.03 eV at −1 and −0.03 eV at −2. HSE06 wasn't run in that cell, and its energies at those charges are given the same changes. Any other charge takes the change of the nearest one that was repeated without a trapped carrier. Where its own hole is spread and not trapped, that state takes the change of the one without it.", "As the Fermi level rises through the gap, the defect's charge goes from +4 to 0, then −2. (+4/0) lies 1.17 eV above the valence-band top and 3.96 eV below the conduction-band bottom. It takes more than one electron at once (negative U), and there the charge +3 lies 0.84 eV higher, +2 lies 0.75 eV higher and +1 lies 0.48 eV higher. (0/−2) lies 2.87 eV above the valence-band top and 2.26 eV below the conduction-band bottom. It takes more than one electron at once (negative U), and there the charge −1 lies 0.25 eV higher.", "Counting from the valence-band top, the study from r²SCAN's energies, in HSE06's gap of 5.03 eV on r²SCAN's structure, has (+4/0) at 0.98 eV; (0/−2) at 2.83 eV. Not all of that study's levels are settled.", "At a charge of 0, it has 6 O at 2.03 to 2.14 Å, where Nb had 6 O at 1.84 to 2.14 Å. At a charge of −2, it has 6 O at 2.20 to 2.35 Å, where Nb had 6 O at 1.84 to 2.14 Å.", "At a charge of +2 it can rearrange, but the best such structure that was found misses being stable by 0.75 eV where it comes nearest: it has 6 O at 1.98 to 2.22 Å, where Nb had 6 O at 1.84 to 2.14 Å, and two O have formed a bond of 1.51 Å.", "The defect's own relaxation in HSE06 gained 0.14 eV at +4, 0.14 eV at +3, 0.10 eV at +2, 0.07 eV at +1, 0.02 eV at 0, 0.03 eV at −1 and 0.07 eV at −2.", "The following capture's numbers are only for information, and aren't settled, since one of its two states isn't counted as stable. At a charge of −2 the defect can capture a hole from the valence-band top, which frees 2.62 eV. The atoms then move, by 1.3 amu^½ Å in mass-weighted distance, and give 0.89 eV to phonons, so the emission peaks at 1.72 eV. Of that relaxation, 0.29 eV is the correction for the cell's size, mostly for the ions' polarisation beyond it. The motion and its forces are only those within the cell. By the forces that set off that motion, the phonons' mean energy is 81 meV, and so the Huang–Rhys factor is 11. That makes the band 0.63 eV wide at half its height in the cold, and 0.66 eV at 300 K. The two states' parabolas cross 0.83 eV up, which is the classical barrier to capture without light. Any error in HSE06's gap passes into these energies. This capture is at the level (−1/−2), 2.62 eV above the valence-band top and 2.51 eV below the conduction-band bottom. That isn't among the levels above, since the state at a charge of −1 misses being stable by 0.25 eV where it comes nearest. In that state, with one unpaired electron and 60% of the atoms' spin on one Bi and three O, it has 6 O at 2.12 to 2.26 Å, where Nb had 6 O at 1.84 to 2.14 Å.", "In the study in r²SCAN, but for the move of the valence-band top to HSE06's, the last hole at a charge of +4 is bound hardly more deeply, if at all, than one that traps itself in the perfect crystal, which gains 0.74 eV with its self-interaction avoided. So it may belong or pass to the host, and that charge may not be stable. In such a compound of Nb, HSE06's gap may be too wide as well as too narrow, and the levels' depths err with it.", "The search didn't go past a charge of +4, at which two O are bonded to each other. Such a state can often take a further hole, so a higher charge may be stable.", "At a charge of +4, some of the holes are in a bond between the host's own O atoms. In HSE06 the lowest such bond that we found in the perfect crystal, calculated likewise, has its own level (+2/0) 1.07 eV above the valence-band top. To move two of the defect's holes into one far away would cost 0.94 eV at +4. The perfect crystal wasn't tried with several such bonds, which may attract each other, so a level at which a second one forms may still be the host's."], "on DD-RSH-CAM": ["Our DFT code then relaxed the perfect cell and eight of the defect's structures in DD-RSH-CAM, on the same lattice. The perfect cell's atoms moved by up to 0.08 Å, which gained 1.75 eV, and the defect's structures were given the same moves beforehand. The valence-band top and the gap of 6.19 eV are DD-RSH-CAM's by our DFT code for the crystal's own cell, whose atoms were relaxed likewise, but on a k-mesh and with its symmetry kept. That widened the gap by 0.16 eV. DD-RSH-CAM's share of exact exchange falls from 100% at short range to 20% at long range, which is the inverse of the crystal's electronic permittivity, and is half way between at 0.3 Å. Where a band edge is made of d levels whose shell isn't full, DD-RSH-CAM's gap can be far too wide: by 1 to 3 eV in the monoxides from MnO to NiO (Liu et al., 2020, J. Phys.: Condens. Matter 32, 015502). In our tests it is 0.7 eV too wide in TiO₂, whose shell is empty, and in LiCoO₂, whose cobalt has no moment, it is 6.5 eV where HSE06 gives 4.2.", "At each structure's end our DFT code searched for a lower electronic state, with the net spin free. The atoms were held in that search, so it can miss a state that is lower only once they have moved. For the states that count it found none more than 0.03 eV lower.", "With r²SCAN, VASP also relaxed the states that are stable or nearly so in a larger supercell, of 190 atoms whose images lie 13.7 Å apart, and corrected them likewise. That changed their energies by −0.10 eV at +4, +0.02 eV at +3, +0.03 eV at +2, +0.02 eV at +1, −0.01 eV at 0, −0.03 eV at −1 and −0.03 eV at −2. DD-RSH-CAM wasn't run in that cell, and its energies at those charges are given the same changes. Any other charge takes the change of the nearest one that was repeated without a trapped carrier. Where its own hole is spread and not trapped, that state takes the change of the one without it.", "As the Fermi level rises through the gap, the defect's charge goes from +4 to 0, then −2. (+4/0) lies 1.91 eV above the valence-band top and 4.28 eV below the conduction-band bottom. It takes more than one electron at once (negative U), and there the charge +3 lies 0.72 eV higher, +2 lies 0.70 eV higher and +1 lies 0.25 eV higher. (0/−2) lies 3.65 eV above the valence-band top and 2.54 eV below the conduction-band bottom. It takes more than one electron at once (negative U), and there the charge −1 lies 0.28 eV higher.", "Counting from the valence-band top, the study from r²SCAN's energies, in HSE06's gap of 5.0 eV, has (+4/0) at 0.98 eV; (0/−2) at 2.83 eV. That puts (+4/0) 4.05 eV and (0/−2) 2.20 eV below HSE06's conduction-band bottom. Not all of that study's levels are settled.", "At a charge of 0, it has 6 O at 2.01 to 2.11 Å, where Nb had 6 O at 1.83 to 2.13 Å. At a charge of −2, it has 6 O at 2.19 to 2.34 Å, where Nb had 6 O at 1.83 to 2.13 Å. At a charge of +4, it has 5 O at 1.97 to 2.09 Å, where Nb had 6 O at 1.83 to 2.13 Å (of which 1 O is now 3.63 Å away), and one O atom has moved 1.6 Å away from the defect's site, and two O have formed a bond of 1.40 Å.", "At a charge of +2 it can rearrange, but the best such structure that was found misses being stable by 0.70 eV where it comes nearest: it has 6 O at 1.97 to 2.22 Å, where Nb had 6 O at 1.83 to 2.13 Å, and 2 O atoms have moved 0.7 Å off their sites, and two O have formed a bond of 1.48 Å.", "The defect's own relaxation in DD-RSH-CAM gained 0.29 eV at +4, 0.26 eV at +3, 0.20 eV at +2, 0.71 eV at +1, 0.03 eV at 0, 0.05 eV at −1 and 0.11 eV at −2.", "The following capture's numbers are only for information, and aren't settled, since one of its two states isn't counted as stable. At a charge of −2 the defect can capture a hole from the valence-band top, which frees 3.37 eV. The atoms then move, by 1.2 amu^½ Å in mass-weighted distance, and give 0.90 eV to phonons, so the emission peaks at 2.48 eV. Of that relaxation, 0.32 eV is the correction for the cell's size, mostly for the ions' polarisation beyond it. The motion and its forces are only those within the cell. By the forces that set off that motion, the phonons' mean energy is 82 meV, and so the Huang–Rhys factor is 11. That makes the band 0.64 eV wide at half its height in the cold, and 0.67 eV at 300 K. The two states' parabolas cross 1.7 eV up, which is the classical barrier to capture without light. Any error in DD-RSH-CAM's gap passes into these energies. This capture is at the level (−1/−2), 3.37 eV above the valence-band top and 2.82 eV below the conduction-band bottom. That isn't among the levels above, since the state at a charge of −1 misses being stable by 0.28 eV where it comes nearest. In that state, with one unpaired electron and 63% of the atoms' spin on one Bi and three O, it has 6 O at 2.11 to 2.25 Å, where Nb had 6 O at 1.83 to 2.13 Å.", "In the study in r²SCAN, but for the move of the valence-band top to HSE06's, the last hole at a charge of +4 is bound hardly more deeply, if at all, than one that traps itself in the perfect crystal, which gains 0.74 eV with its self-interaction avoided. So it may belong or pass to the host, and that charge may not be stable.", "The search didn't go past a charge of +4, at which two O are bonded to each other. Such a state can often take a further hole, so a higher charge may be stable.", "At a charge of +4, some of the holes are in a bond between the host's own O atoms. In DD-RSH-CAM the lowest such bond that we found in the perfect crystal, calculated likewise, has its own level (+2/0) 1.80 eV above the valence-band top. To move two of the defect's holes into one far away would cost 0.92 eV at +4. The perfect crystal wasn't tried with several such bonds, which may attract each other, so a level at which a second one forms may still be the host's."]}, "run_times": ["HSE06 single point, with a search for lower states, in our DFT code, 2 runs (80 atoms): 359 to 363 s each on 8 vCPUs (AMD EPYC, Intel Xeon).", "HSE06 relaxation, with a search for lower states, in our DFT code, 9 runs (80 atoms): 281 to 1,578 s each on 8 vCPUs (AMD EPYC, Intel Xeon).", "HSE06 band edges of the host in our DFT code (10 atoms): 14 s on 16 vCPUs (AMD EPYC).", "HSE06 relaxation of the host's own cell in our DFT code (10 atoms): 31 s on 8 vCPUs (AMD EPYC).", "HSE06 band edges of the host in our DFT code (10 atoms): 104 s on 8 vCPUs (Intel Xeon).", "DD-RSH-CAM single point, with a search for lower states, in our DFT code, 2 runs (80 atoms): 384 to 616 s each on 8 vCPUs (AMD EPYC).", "DD-RSH-CAM relaxation, with a search for lower states, in our DFT code, 9 runs (80 atoms): 386 to 3,351 s each on 8 vCPUs (AMD EPYC, Intel Xeon).", "DD-RSH-CAM band edges of the host in our DFT code (10 atoms): 30 s on 16 vCPUs (AMD EPYC).", "DD-RSH-CAM relaxation of the host's own cell in our DFT code (10 atoms): 57 s on 8 vCPUs (AMD EPYC).", "DD-RSH-CAM band edges of the host in our DFT code (10 atoms): 84 s on 8 vCPUs (Intel Xeon).", "HSE06 single point of a reference in our DFT code, 2 runs (1 to 2 atoms): 20 to 30 s each on 8 vCPUs (AMD EPYC).", "r²SCAN single point, with a search for lower states, in our DFT code, 4 runs (80 atoms): 29 to 135 s each on 8 vCPUs (AMD EPYC, Intel Xeon).", "r²SCAN single point of a reference in our DFT code, 2 runs (1 to 2 atoms): 5 s each on 8 vCPUs (AMD EPYC).", "G₀W₀ of the host in our DFT code (10 atoms): 11 s on 16 vCPUs (AMD EPYC).", "G₀W₀ of a doped supercell in our DFT code, 2 runs (80 atoms): 51 to 55 s each on 16 vCPUs (AMD EPYC)."]}